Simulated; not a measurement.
{"formula": "Ti7VN8", "space_group": "Fm-3m", "property": "a calculation that gave no result", "of": {"calculation": "a search for hops in a learned potential", "settings": {"ion": "N", "by": "interstitial"}}, "method": {"name": "a search for hops in a learned potential, for the crystal as relaxed in r²SCAN", "program": "UPET 0.3.1, and the DFT code"}, "notes": ["The remaining notes are on the crystal's structure and ground state.", "r²SCAN can give a metal moments that are too large, or that the real one lacks, and can choose the wrong order."], "structure": {"cell": {"a": 8.452}, "sites": [["Ti", "4a", 0, 0, 0], ["Ti", "24d", 0, 0.25, 0.25], ["V", "4b", 0.5, 0.5, 0.5], ["N", "8c", 0.25, 0.25, 0.25], ["N", "24e", 0.249, 0, 0]], "relaxed_in": "r²SCAN", "starting_structure": "an ordered model of a disordered alloy, made by putting other elements into a structure from the Materials Project or the Crystallography Open Database and relaxing it with the learned potential PET-OMat"}, "ground_state": {"method": "r²SCAN", "program": "dft", "energy_above_hull_meV_per_atom": 5, "magnetic_order": "ferrimagnetic"}, "notes_on_the_results": {"notes": ["No barrier is given for interstitial N, since the search in the learned potential failed to reach the saddle of a hop that may decide the barrier. So DFT had no sound path to calculate. The search ran in the learned potential PET-OMat, in a supercell of 64 atoms that repeats every 8.5 Å, with the crystal's lattice held. The interstitial and its saddles were then relaxed again in a cell of 256 atoms (14.6 Å), whose energies are given. The interstitial can rest in several forms. Form A is at (0.00, 0.05, 0.32), with 1 V at 1.88 Å, 3 Ti at 1.92 to 2.24 Å and 1 N at 1.31 Å. Form B, which is 0.51 eV higher, is at (0.19, 0.19, 0.25), with 4 Ti at 1.90 to 2.19 Å and 1 N at 1.31 Å. Energies are counted from the interstitial's lowest form. The interstitial's lowest hops are one from form A to form A, of 0.73 Å, with its saddle at 0.47 eV; one from form B to form B, of 0.66 Å along ⟨110⟩, at 0.65 eV; one from form A to form A, of 3.14 Å, at 1.19 eV (0.93 in the smaller cell); one from form A to form B, of 2.74 Å, at 17.72 eV (0.85 in the smaller cell). Of 15 candidate hops, 4 were followed to a saddle. As the potential relaxes them, without DFT, the hops that it followed to a saddle cross the crystal in all three directions at 17.72 eV, which is at best an upper limit. That figure doesn't count as a value. As the potential relaxes it, a form of the interstitial has equivalent places 0.6 Å apart, which the search counts as one. No saddle was sought for the step between them, so if the path needs that step, the barrier may be higher. Halfway along, and roughly relaxed by the potential in the smaller cell, one hop whose saddle wasn't reached lies at 0.68 eV. The search broke down there, so that is no result. Its band had its highest image at 1.10 eV when given up, which is no result either. Every barrier, place, length and energy here, but the perfect crystal's, comes from structures that the learned potential relaxed and DFT didn't. Fixed settings of the search for hops, unless a run says otherwise: BFGS relaxes the defect's forms to 0.015 eV/Å or for 150 steps, whichever comes first. A band starts with 5 to 9 images between its ends, and has springs of 1 eV/Å² and the improved tangent. FIRE moves it to 0.3 eV/Å or for 25 steps, and then, with its top image climbing and looser limits for the others, to 0.04 eV/Å or for 80 steps. A band that passes a resting place is split there. A top image that hasn't settled is then moved on its own, by BFGS. A hop is given up if its ends relax to other places, if over 0.12 eV/Å is left on its top image, or if an atom jumps over 2.2 Å between images. In a larger cell BFGS relaxes each form and saddle to 0.01 eV/Å or for 110 steps, with a saddle kept from moving along its band. Any band still running 120 minutes into the search is stopped, and so is any relaxation at 180 minutes. Within one search, any second potential only recalculates the energies, with no atom moved, and its figures aren't given here."]}, "run_times": {"this_calculation": ["The learned potential PET-OMat, relaxations and nudged elastic bands for an interstitial's hops (65 atoms, at least 4 paths, minima and saddles relaxed again with 257 atoms): 17 min on 16 vCPUs (Intel Xeon)."]}}